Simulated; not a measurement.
{"material": "amorphous Sr₀.₈Ga₀.₂O₁.₁ on 4H-SiC", "family": "amorphous insulators on GaN and silicon carbide", "design": {"channel": "4H-SiC", "host": "Sr", "guest": "Ga", "share": 0.2, "nitrogen": 0}, "what": "one periodic stack of amorphous Sr₀.₈Ga₀.₂O₁.₁ and 4H-SiC(0001), with two interfaces", "formula": "Ga10Sr40C120H24O67Si120", "method": "Quenched from the melt with the learned potential PET-MAD, and partly relaxed in r²SCAN with the channel's inner planes held. The barriers use this stack's line-up, HSE06 edges for the channel, and dielectric-dependent PBE0 edges for the vibrating glass. The channel is two mirrored halves, whose backs are capped with hydrogen and face each other across a gap.", "check_against_measurements": {"summary": "Barriers for holes were compared with 18 photoemission values from three groups, mostly of simple oxides on GaN. A change of insulator within one group's values was 0.63 eV off, against 1.03 eV for predicting no change, but among the metal oxides alone it was hardly better than predicting no change. Barriers for electrons failed the same check (1.6 eV off, no better than no change), and oxynitrides, the interface's own dipole and the other properties are unchecked.", "properties": {"barrier for holes": {"bar": "missed, with an error in a change of 0.63 eV, where 0.5 was allowed and predicting no change gives 1.03", "least_change_taken_as_resolved": "0.65 eV"}}, "failed": {"barrier for electrons": "an error in a change of 1.63 eV, against a bar of 0.50 and 1.60 for predicting no change"}}, "known_limit": "Against 12 measured cases on GaN and SiC, ten of this method's conduction edges were within about 0.8 eV, as often high as low. MgO's was about 3 eV too low, and that of an oxide of Al and Ti 1.5 eV too high. So a change in the barrier for electrons between insulators was no better than predicting none.", "caveats": ["By our own rule, a cell is partly crystallised if its cations' strongest Bragg peak is over half a perfect crystal's. Glassy ones have 0.15 to 0.4 of it, and some lie between.", "The hybrid's gaps of these glasses can miss those of real films by about 2 eV either way. Silica's is 9.9 eV against a measured 8.9 (Afanas'ev and Stesmans, 2000), and MgO's barriers on GaN are 2.3 eV for holes and 0.1 for electrons, against a measured 1.2 and 2.8 (Supardan and colleagues, 2019)."], "quench_ps": 13.8, "partly_crystallised": false, "strongest_bragg_peak_of_the_cations": 0.295, "barriers_ev": {"electrons": -0.11, "holes": 1.772}, "r2scan_gap_at_one_k_point_ev": 1.415, "largest_force_left_ev_angstrom": 0.503, "structure_from_learned_potential": {"lattice_angstrom": [[9.228, 5.328, 0.0], [-9.228, 5.328, 0.0], [0.0, 0.0, 51.115]], "sites_fractional": [["Si", 0.002, 0.5114, 0.5365], ["Si", 0.1686, 0.8382, 0.5268], ["Si", 0.0059, 0.0065, 0.5385], ["Si", 0.1632, 0.3394, 0.5386], ["Si", 0.3359, 0.6683, 0.5255], ["Si", 0.337, 0.1691, 0.5385], ["Si", 0.4999, 0.5004, 0.5387], ["Si", 0.6644, 0.8287, 0.5376], ["Si", 0.4893, 0.9877, 0.5377], ["Si", 0.6681, 0.3349, 0.5387], ["Si", 0.8298, 0.6655, 0.5366], ["Si", 0.8269, 0.1638, 0.5385], ["C", 0.1691, 0.6705, 0.5216], ["C", 0.3351, 0.0038, 0.523], ["C", 0.1696, 0.1729, 0.5254], ["C", 0.3321, 0.4991, 0.5239], ["C", 0.503, 0.8344, 0.5224], ["C", 0.501, 0.3351, 0.5252], ["C", 0.6642, 0.665, 0.524], ["C", 0.8341, 0.9991, 0.5255], ["C", 0.6591, 0.1611, 0.5256], ["C", 0.8329, 0.5013, 0.5239], ["C", 0.9997, 0.8355, 0.524], ["C", 0.9961, 0.3365, 0.5254], ["Si", 0.1659, 0.6662, 0.4846], ["Si", 0.3351, 0.0026, 0.486], ["Si", 0.1669, 0.1684, 0.488], ["Si", 0.3334, 0.4981, 0.4863], ["Si", 0.5025, 0.8351, 0.4857], ["Si", 0.5007, 0.3342, 0.4881], ["Si", 0.666, 0.6656, 0.4874], ["Si", 0.834, 0.0003, 0.488], ["Si", 0.6654, 0.166, 0.4881], ["Si", 0.8318, 0.4987, 0.4873], ["Si", 0.9988, 0.8341, 0.4863], ["Si", 0.9981, 0.3327, 0.4879], ["C", 0.1667, 0.5, 0.4747], ["C", 0.3333, 0.8333, 0.4747], ["C", 0.1667, 1.0, 0.4747], ["C", 0.3333, 0.3333, 0.4747], ["C", 0.5, 0.6667, 0.4747], ["C", 0.5, 0.1667, 0.4747], ["C", 0.6667, 0.5, 0.4747], ["C", 0.8333, 0.8333, 0.4747], ["C", 0.6667, 1.0, 0.4747], ["C", 0.8333, 0.3333, 0.4747], ["C", 0.0, 0.6667, 0.4747], ["C", 0.0, 0.1667, 0.4747], ["Si", 0.1667, 0.5, 0.4376], ["Si", 0.3333, 0.8333, 0.4376], ["Si", 0.1667, 1.0, 0.4376], ["Si", 0.3333, 0.3333, 0.4376], ["Si", 0.5, 0.6667, 0.4376], ["Si", 0.5, 0.1667, 0.4376], ["Si", 0.6667, 0.5, 0.4376], ["Si", 0.8333, 0.8333, 0.4376], ["Si", 0.6667, 1.0, 0.4376], ["Si", 0.8333, 0.3333, 0.4376], ["Si", 0.0, 0.6667, 0.4376], ["Si", 0.0, 0.1667, 0.4376], ["C", 0.1667, 0.6667, 0.4253], ["C", 0.3333, 0.0, 0.4253], ["C", 0.1667, 0.1667, 0.4253], ["C", 0.3333, 0.5, 0.4253], ["C", 0.5, 0.8333, 0.4253], ["C", 0.5, 0.3333, 0.4253], ["C", 0.6667, 0.6667, 0.4253], ["C", 0.8333, 0.0, 0.4253], ["C", 0.6667, 0.1667, 0.4253], ["C", 0.8333, 0.5, 0.4253], ["C", 0.0, 0.8333, 0.4253], ["C", 0.0, 0.3333, 0.4253], ["Si", 0.1667, 0.6667, 0.3883], ["Si", 0.3333, 0.0, 0.3883], ["Si", 0.1667, 0.1667, 0.3883], ["Si", 0.3333, 0.5, 0.3883], ["Si", 0.5, 0.8333, 0.3883], ["Si", 0.5, 0.3333, 0.3883], ["Si", 0.6667, 0.6667, 0.3883], ["Si", 0.8333, 0.0, 0.3883], ["Si", 0.6667, 0.1667, 0.3883], ["Si", 0.8333, 0.5, 0.3883], ["Si", 0.0, 0.8333, 0.3883], ["Si", 0.0, 0.3333, 0.3883], ["C", 1.0, 0.5, 0.3761], ["C", 0.1667, 0.8333, 0.3761], ["C", 0.0, 0.0, 0.3761], ["C", 0.1667, 0.3333, 0.3761], ["C", 0.3333, 0.6667, 0.3761], ["C", 0.3333, 0.1667, 0.3761], ["C", 0.5, 0.5, 0.3761], ["C", 0.6667, 0.8333, 0.3761], ["C", 0.5, 1.0, 0.3761], ["C", 0.6667, 0.3333, 0.3761], ["C", 0.8333, 0.6667, 0.3761], ["C", 0.8333, 0.1667, 0.3761], ["Si", 1.0, 0.5, 0.3391], ["Si", 0.1667, 0.8333, 0.3391], ["Si", 0.0, 0.0, 0.3391], ["Si", 0.1667, 0.3333, 0.3391], ["Si", 0.3333, 0.6667, 0.3391], ["Si", 0.3333, 0.1667, 0.3391], ["Si", 0.5, 0.5, 0.3391], ["Si", 0.6667, 0.8333, 0.3391], ["Si", 0.5, 1.0, 0.3391], ["Si", 0.6667, 0.3333, 0.3391], ["Si", 0.8333, 0.6667, 0.3391], ["Si", 0.8333, 0.1667, 0.3391], ["C", 0.1667, 0.6667, 0.3268], ["C", 0.3333, 0.0, 0.3268], ["C", 0.1667, 0.1667, 0.3268], ["C", 0.3333, 0.5, 0.3268], ["C", 0.5, 0.8333, 0.3268], ["C", 0.5, 0.3333, 0.3268], ["C", 0.6667, 0.6667, 0.3268], ["C", 0.8333, 0.0, 0.3268], ["C", 0.6667, 0.1667, 0.3268], ["C", 0.8333, 0.5, 0.3268], ["C", 0.0, 0.8333, 0.3268], ["C", 0.0, 0.3333, 0.3268], ["H", 0.1667, 0.6667, 0.3058], ["H", 0.3333, 0.0, 0.3058], ["H", 0.1667, 0.1667, 0.3058], ["H", 0.3333, 0.5, 0.3058], ["H", 0.5, 0.8333, 0.3058], ["H", 0.5, 0.3333, 0.3058], ["H", 0.6667, 0.6667, 0.3058], ["H", 0.8333, 0.0, 0.3058], ["H", 0.6667, 0.1667, 0.3058], ["H", 0.8333, 0.5, 0.3058], ["H", 0.0, 0.8333, 0.3058], ["H", 0.0, 0.3333, 0.3058], ["Si", 0.0021, 0.5083, 0.0002], ["Si", 0.1715, 0.8404, 0.0002], ["Si", 0.9939, 0.0006, 0.9968], ["Si", 0.1647, 0.3336, 0.0102], ["Si", 0.3299, 0.6655, 0.999], ["Si", 0.3302, 0.1697, 0.9985], ["Si", 0.5031, 0.4979, 0.9989], ["Si", 0.6608, 0.828, 0.9977], ["Si", 0.5039, 0.0022, 0.9976], ["Si", 0.6701, 0.3374, 0.9993], ["Si", 0.8327, 0.6688, 0.0007], ["Si", 0.8357, 0.175, 0.9989], ["C", 0.1679, 0.6713, 0.0126], ["C", 0.3369, 0.0057, 0.0113], ["C", 0.1618, 0.1641, 0.0123], ["C", 0.3351, 0.5002, 0.0125], ["C", 0.4976, 0.8323, 0.0113], ["C", 0.4992, 0.3322, 0.0119], ["C", 0.6652, 0.6661, 0.0121], ["C", 0.8298, 0.0014, 0.0105], ["C", 0.668, 0.1691, 0.0118], ["C", 0.835, 0.5031, 0.0129], ["C", 0.0014, 0.8385, 0.0116], ["C", 0.0003, 0.3399, 0.0129], ["Si", 0.167, 0.6683, 0.0492], ["Si", 0.3349, 0.0013, 0.0486], ["Si", 0.1657, 0.1644, 0.0499], ["Si", 0.3353, 0.5015, 0.05], ["Si", 0.4999, 0.8339, 0.0484], ["Si", 0.5004, 0.3329, 0.0488], ["Si", 0.6665, 0.6666, 0.0489], ["Si", 0.8318, 0.9993, 0.0481], ["Si", 0.6661, 0.1662, 0.0486], ["Si", 0.8335, 0.5007, 0.0493], ["Si", 1.0, 0.8344, 0.0487], ["Si", 0.9986, 0.3344, 0.0503], ["C", 0.1667, 0.5, 0.0615], ["C", 0.3333, 0.8333, 0.0615], ["C", 0.1667, 1.0, 0.0615], ["C", 0.3333, 0.3333, 0.0615], ["C", 0.5, 0.6667, 0.0615], ["C", 0.5, 0.1667, 0.0615], ["C", 0.6667, 0.5, 0.0615], ["C", 0.8333, 0.8333, 0.0615], ["C", 0.6667, 1.0, 0.0615], ["C", 0.8333, 0.3333, 0.0615], ["C", 0.0, 0.6667, 0.0615], ["C", 0.0, 0.1667, 0.0615], ["Si", 0.1667, 0.5, 0.0985], ["Si", 0.3333, 0.8333, 0.0985], ["Si", 0.1667, 1.0, 0.0985], ["Si", 0.3333, 0.3333, 0.0985], ["Si", 0.5, 0.6667, 0.0985], ["Si", 0.5, 0.1667, 0.0985], ["Si", 0.6667, 0.5, 0.0985], ["Si", 0.8333, 0.8333, 0.0985], ["Si", 0.6667, 1.0, 0.0985], ["Si", 0.8333, 0.3333, 0.0985], ["Si", 0.0, 0.6667, 0.0985], ["Si", 0.0, 0.1667, 0.0985], ["C", 0.1667, 0.6667, 0.1109], ["C", 0.3333, 0.0, 0.1109], ["C", 0.1667, 0.1667, 0.1109], ["C", 0.3333, 0.5, 0.1109], ["C", 0.5, 0.8333, 0.1109], ["C", 0.5, 0.3333, 0.1109], ["C", 0.6667, 0.6667, 0.1109], ["C", 0.8333, 0.0, 0.1109], ["C", 0.6667, 0.1667, 0.1109], ["C", 0.8333, 0.5, 0.1109], ["C", 0.0, 0.8333, 0.1109], ["C", 0.0, 0.3333, 0.1109], ["Si", 0.1667, 0.6667, 0.1478], ["Si", 0.3333, 0.0, 0.1478], ["Si", 0.1667, 0.1667, 0.1478], ["Si", 0.3333, 0.5, 0.1478], ["Si", 0.5, 0.8333, 0.1478], ["Si", 0.5, 0.3333, 0.1478], ["Si", 0.6667, 0.6667, 0.1478], ["Si", 0.8333, 0.0, 0.1478], ["Si", 0.6667, 0.1667, 0.1478], ["Si", 0.8333, 0.5, 0.1478], ["Si", 0.0, 0.8333, 0.1478], ["Si", 0.0, 0.3333, 0.1478], ["C", 1.0, 0.5, 0.16], ["C", 0.1667, 0.8333, 0.16], ["C", 0.0, 0.0, 0.16], ["C", 0.1667, 0.3333, 0.16], ["C", 0.3333, 0.6667, 0.16], ["C", 0.3333, 0.1667, 0.16], ["C", 0.5, 0.5, 0.16], ["C", 0.6667, 0.8333, 0.16], ["C", 0.5, 1.0, 0.16], ["C", 0.6667, 0.3333, 0.16], ["C", 0.8333, 0.6667, 0.16], ["C", 0.8333, 0.1667, 0.16], ["Si", 1.0, 0.5, 0.197], ["Si", 0.1667, 0.8333, 0.197], ["Si", 0.0, 0.0, 0.197], ["Si", 0.1667, 0.3333, 0.197], ["Si", 0.3333, 0.6667, 0.197], ["Si", 0.3333, 0.1667, 0.197], ["Si", 0.5, 0.5, 0.197], ["Si", 0.6667, 0.8333, 0.197], ["Si", 0.5, 1.0, 0.197], ["Si", 0.6667, 0.3333, 0.197], ["Si", 0.8333, 0.6667, 0.197], ["Si", 0.8333, 0.1667, 0.197], ["C", 0.1667, 0.6667, 0.2094], ["C", 0.3333, 0.0, 0.2094], ["C", 0.1667, 0.1667, 0.2094], ["C", 0.3333, 0.5, 0.2094], ["C", 0.5, 0.8333, 0.2094], ["C", 0.5, 0.3333, 0.2094], ["C", 0.6667, 0.6667, 0.2094], ["C", 0.8333, 0.0, 0.2094], ["C", 0.6667, 0.1667, 0.2094], ["C", 0.8333, 0.5, 0.2094], ["C", 0.0, 0.8333, 0.2094], ["C", 0.0, 0.3333, 0.2094], ["H", 0.1667, 0.6667, 0.2303], ["H", 0.3333, 0.0, 0.2303], ["H", 0.1667, 0.1667, 0.2303], ["H", 0.3333, 0.5, 0.2303], ["H", 0.5, 0.8333, 0.2303], ["H", 0.5, 0.3333, 0.2303], ["H", 0.6667, 0.6667, 0.2303], ["H", 0.8333, 0.0, 0.2303], ["H", 0.6667, 0.1667, 0.2303], ["H", 0.8333, 0.5, 0.2303], ["H", 0.0, 0.8333, 0.2303], ["H", 0.0, 0.3333, 0.2303], ["O", 0.8178, 0.1574, 0.5701], ["Sr", 0.9387, 0.2431, 0.7657], ["O", 0.8453, 0.9837, 0.7446], ["O", 0.1702, 0.3672, 0.5698], ["O", 0.0, 0.7082, 0.9204], ["O", 0.1957, 0.2974, 0.9097], ["Sr", 0.2202, 0.216, 0.6004], ["Sr", 0.7847, 0.0188, 0.9421], ["O", 0.4459, 0.0236, 0.6697], ["Sr", 0.5145, 0.294, 0.6573], ["O", 0.364, 0.2866, 0.801], ["O", 0.8386, 0.6698, 0.9687], ["Sr", 0.4931, 0.1968, 0.9404], ["O", 0.7204, 0.121, 0.7886], ["O", 0.0054, 0.5209, 0.968], ["O", 0.6968, 0.761, 0.6716], ["O", 0.5235, 0.6349, 0.7633], ["Sr", 0.6603, 0.6263, 0.9338], ["O", 0.3794, 0.5883, 0.6852], ["Sr", 0.5489, 0.7403, 0.8643], ["Sr", 0.8183, 0.969, 0.598], ["O", 0.1014, 0.8443, 0.6774], ["Sr", 0.9193, 0.8096, 0.8574], ["Ga", 0.1964, 0.1823, 0.7806], ["O", 0.9938, 0.0605, 0.8595], ["Sr", 0.8838, 0.4969, 0.7194], ["Sr", 0.8371, 0.3845, 0.9326], ["O", 0.4605, 0.17, 0.7556], ["Sr", 0.5618, 0.5476, 0.8058], ["O", 0.173, 0.8395, 0.9676], ["O", 0.6761, 0.0166, 0.6285], ["Ga", 0.7944, 0.054, 0.7154], ["O", 0.4726, 0.4853, 0.6385], ["O", 0.3107, 0.6368, 0.9682], ["O", 0.4851, 0.5041, 0.57], ["O", 0.0506, 0.1779, 0.8009], ["O", 0.4343, 0.4521, 0.8649], ["O", 0.7606, 0.1653, 0.908], ["O", 0.803, 0.2326, 0.7206], ["O", 0.3054, 0.1725, 0.9672], ["Sr", 0.1056, 0.3393, 0.7081], ["Sr", 0.2195, 0.46, 0.6473], ["Ga", 0.6161, 0.477, 0.8772], ["O", 0.8619, 0.2117, 0.9681], ["Sr", 0.2119, 0.2658, 0.8385], ["O", 0.1522, 0.9883, 0.7739], ["Sr", 0.5859, 0.2356, 0.7961], ["O", 0.7147, 0.6747, 0.8835], ["Ga", 0.2681, 0.0178, 0.6692], ["O", 0.3075, 0.1594, 0.6961], ["O", 0.1882, 0.6177, 0.6194], ["O", 0.4449, 0.9345, 0.5676], ["O", 0.6207, 0.3869, 0.9074], ["O", 0.0228, 0.0057, 0.5699], ["Sr", 0.8114, 0.0531, 0.8254], ["Sr", 0.8393, 0.2226, 0.6558], ["O", 0.6527, 0.8113, 0.9662], ["O", 0.3444, 0.1489, 0.5694], ["Sr", 0.8993, 0.7759, 0.78], ["Sr", 0.3759, 0.662, 0.5858], ["O", 0.04, 0.5692, 0.5662], ["Sr", 0.515, 0.0944, 0.7141], ["O", 0.0255, 0.6481, 0.8392], ["Sr", 0.5679, 0.1374, 0.8799], ["O", 0.1699, 0.4656, 0.8697], ["O", 0.4931, 0.4881, 0.9675], ["O", 0.3669, 0.8718, 0.7832], ["O", 0.2639, 0.5949, 0.8193], ["Ga", 0.1055, 0.519, 0.8408], ["Sr", 0.9433, 0.9317, 0.656], ["Sr", 0.6824, 0.5378, 0.6014], ["O", 0.9076, 0.766, 0.6212], ["Sr", 0.2778, 0.5947, 0.7715], ["O", 0.5919, 0.4731, 0.6948], ["O", 0.6689, 0.3984, 0.8493], ["O", 0.1854, 0.2655, 0.7489], ["Sr", 0.4211, 0.3443, 0.7311], ["O", 0.3615, 0.0061, 0.9093], ["O", 0.8399, 0.6815, 0.5675], ["Ga", 0.313, 0.9771, 0.7622], ["O", 0.2646, 0.0992, 0.6374], ["O", 0.4237, 0.6323, 0.9092], ["Sr", 0.5742, 0.129, 0.5985], ["O", 0.7732, 0.5043, 0.7982], ["O", 0.0353, 0.4787, 0.6788], ["Sr", 0.9743, 0.2335, 0.8841], ["O", 0.9939, 0.0091, 0.9651], ["Sr", 0.2356, 0.7046, 0.7028], ["Sr", 0.3604, 0.8054, 0.934], ["Sr", 0.9657, 0.3754, 0.5956], ["O", 0.2772, 0.8976, 0.7298], ["O", 0.7458, 0.7885, 0.822], ["Sr", 0.0785, 0.964, 0.7222], ["O", 0.6815, 0.3502, 0.9681], ["Sr", 0.6786, 0.7199, 0.7209], ["O", 0.5094, 0.003, 0.9659], ["O", 0.1024, 0.5147, 0.7379], ["Sr", 0.3161, 0.8407, 0.8275], ["O", 0.9306, 0.0935, 0.6898], ["O", 0.0259, 0.2316, 0.6272], ["Sr", 0.985, 0.62, 0.6471], ["O", 0.5431, 0.9529, 0.8489], ["O", 0.6354, 0.8151, 0.5685], ["O", 0.6814, 0.3444, 0.5701], ["O", 0.9212, 0.3582, 0.8358], ["O", 0.5975, 0.918, 0.7128], ["Ga", 0.0045, 0.6842, 0.9545], ["Sr", 0.2565, 0.3977, 0.9522], ["Sr", 0.1464, 0.9888, 0.9297], ["O", 0.8867, 0.7114, 0.7359], ["Ga", 0.8407, 0.48, 0.8299], ["O", 0.7498, 0.3719, 0.6319], ["Sr", 0.5401, 0.8633, 0.6627], ["Ga", 0.5397, 0.5765, 0.671], ["Sr", 0.0718, 0.8094, 0.5882], ["Sr", 0.6019, 0.9036, 0.7655], ["Ga", 0.3133, 0.4642, 0.8912]]}, "structure_after_r2scan": {"lattice_angstrom": [[9.228, 5.328, 0.0], [-9.228, 5.328, 0.0], [0.0, 0.0, 51.115]], "sites_fractional": [["Si", 0.0025, 0.5086, 0.5369], ["Si", 0.1691, 0.8366, 0.5271], ["Si", 0.0077, 0.0039, 0.5383], ["Si", 0.1647, 0.3357, 0.5386], ["Si", 0.336, 0.6673, 0.5262], ["Si", 0.3383, 0.1675, 0.5381], ["Si", 0.5025, 0.4992, 0.5387], ["Si", 0.6648, 0.8275, 0.5375], ["Si", 0.4881, 0.9854, 0.5375], ["Si", 0.6685, 0.3328, 0.5387], ["Si", 0.8303, 0.6642, 0.5368], ["Si", 0.8281, 0.1621, 0.5387], ["C", 0.1687, 0.6684, 0.5216], ["C", 0.3347, 0.0018, 0.5228], ["C", 0.1704, 0.1708, 0.5253], ["C", 0.3331, 0.4985, 0.5244], ["C", 0.503, 0.8327, 0.5224], ["C", 0.5023, 0.3341, 0.525], ["C", 0.6654, 0.6644, 0.5241], ["C", 0.8352, 0.998, 0.5258], ["C", 0.6601, 0.1595, 0.5258], ["C", 0.8339, 0.5, 0.5242], ["C", 0.0001, 0.8333, 0.524], ["C", 0.9974, 0.3346, 0.5258], ["Si", 0.1658, 0.666, 0.4846], ["Si", 0.3348, 0.0022, 0.486], ["Si", 0.1669, 0.1679, 0.4881], ["Si", 0.3338, 0.4984, 0.4864], ["Si", 0.5024, 0.8346, 0.4857], ["Si", 0.5011, 0.3342, 0.4881], ["Si", 0.6663, 0.6653, 0.4876], ["Si", 0.8342, 1.0, 0.4882], ["Si", 0.6653, 0.1654, 0.4883], ["Si", 0.832, 0.4985, 0.4876], ["Si", 0.999, 0.8338, 0.4863], ["Si", 0.998, 0.3323, 0.4882], ["C", 0.1667, 0.5, 0.4747], ["C", 0.3333, 0.8333, 0.4747], ["C", 0.1667, 1.0, 0.4747], ["C", 0.3333, 0.3333, 0.4747], ["C", 0.5, 0.6667, 0.4747], ["C", 0.5, 0.1667, 0.4747], ["C", 0.6667, 0.5, 0.4747], ["C", 0.8333, 0.8333, 0.4747], ["C", 0.6667, 1.0, 0.4747], ["C", 0.8333, 0.3333, 0.4747], ["C", 0.0, 0.6667, 0.4747], ["C", 0.0, 0.1667, 0.4747], ["Si", 0.1667, 0.5, 0.4376], ["Si", 0.3333, 0.8333, 0.4376], ["Si", 0.1667, 1.0, 0.4376], ["Si", 0.3333, 0.3333, 0.4376], ["Si", 0.5, 0.6667, 0.4376], ["Si", 0.5, 0.1667, 0.4376], ["Si", 0.6667, 0.5, 0.4376], ["Si", 0.8333, 0.8333, 0.4376], ["Si", 0.6667, 1.0, 0.4376], ["Si", 0.8333, 0.3333, 0.4376], ["Si", 0.0, 0.6667, 0.4376], ["Si", 0.0, 0.1667, 0.4376], ["C", 0.1667, 0.6667, 0.4253], ["C", 0.3333, 0.0, 0.4253], ["C", 0.1667, 0.1667, 0.4253], ["C", 0.3333, 0.5, 0.4253], ["C", 0.5, 0.8333, 0.4253], ["C", 0.5, 0.3333, 0.4253], ["C", 0.6667, 0.6667, 0.4253], ["C", 0.8333, 0.0, 0.4253], ["C", 0.6667, 0.1667, 0.4253], ["C", 0.8333, 0.5, 0.4253], ["C", 0.0, 0.8333, 0.4253], ["C", 0.0, 0.3333, 0.4253], ["Si", 0.1667, 0.6667, 0.3883], ["Si", 0.3333, 0.0, 0.3883], ["Si", 0.1667, 0.1667, 0.3883], ["Si", 0.3333, 0.5, 0.3883], ["Si", 0.5, 0.8333, 0.3883], ["Si", 0.5, 0.3333, 0.3883], ["Si", 0.6667, 0.6667, 0.3883], ["Si", 0.8333, 0.0, 0.3883], ["Si", 0.6667, 0.1667, 0.3883], ["Si", 0.8333, 0.5, 0.3883], ["Si", 0.0, 0.8333, 0.3883], ["Si", 0.0, 0.3333, 0.3883], ["C", 1.0, 0.5, 0.3761], ["C", 0.1667, 0.8333, 0.3761], ["C", 0.0, 0.0, 0.3761], ["C", 0.1667, 0.3333, 0.3761], ["C", 0.3333, 0.6667, 0.3761], ["C", 0.3333, 0.1667, 0.3761], ["C", 0.5, 0.5, 0.3761], ["C", 0.6667, 0.8333, 0.3761], ["C", 0.5, 1.0, 0.3761], ["C", 0.6667, 0.3333, 0.3761], ["C", 0.8333, 0.6667, 0.3761], ["C", 0.8333, 0.1667, 0.3761], ["Si", 1.0, 0.5, 0.3391], ["Si", 0.1667, 0.8333, 0.3391], ["Si", 0.0, 0.0, 0.3391], ["Si", 0.1667, 0.3333, 0.3391], ["Si", 0.3333, 0.6667, 0.3391], ["Si", 0.3333, 0.1667, 0.3391], ["Si", 0.5, 0.5, 0.3391], ["Si", 0.6667, 0.8333, 0.3391], ["Si", 0.5, 1.0, 0.3391], ["Si", 0.6667, 0.3333, 0.3391], ["Si", 0.8333, 0.6667, 0.3391], ["Si", 0.8333, 0.1667, 0.3391], ["C", 0.1667, 0.6667, 0.3268], ["C", 0.3333, 0.0, 0.3268], ["C", 0.1667, 0.1667, 0.3268], ["C", 0.3333, 0.5, 0.3268], ["C", 0.5, 0.8333, 0.3268], ["C", 0.5, 0.3333, 0.3268], ["C", 0.6667, 0.6667, 0.3268], ["C", 0.8333, 0.0, 0.3268], ["C", 0.6667, 0.1667, 0.3268], ["C", 0.8333, 0.5, 0.3268], ["C", 0.0, 0.8333, 0.3268], ["C", 0.0, 0.3333, 0.3268], ["H", 0.1667, 0.6667, 0.3058], ["H", 0.3333, 0.0, 0.3058], ["H", 0.1667, 0.1667, 0.3058], ["H", 0.3333, 0.5, 0.3058], ["H", 0.5, 0.8333, 0.3058], ["H", 0.5, 0.3333, 0.3058], ["H", 0.6667, 0.6667, 0.3058], ["H", 0.8333, 0.0, 0.3058], ["H", 0.6667, 0.1667, 0.3058], ["H", 0.8333, 0.5, 0.3058], ["H", 0.0, 0.8333, 0.3058], ["H", 0.0, 0.3333, 0.3058], ["Si", 0.001, 0.5098, 0.9993], ["Si", 0.1696, 0.8388, 0.9996], ["Si", 0.9951, 0.9999, 0.9976], ["Si", 0.1642, 0.3331, 0.0094], ["Si", 0.3281, 0.6647, 0.9996], ["Si", 0.3305, 0.1697, 0.999], ["Si", 0.5019, 0.4969, 0.9995], ["Si", 0.6586, 0.8272, 0.9978], ["Si", 0.5021, 0.0014, 0.9983], ["Si", 0.6687, 0.3362, 0.9996], ["Si", 0.8315, 0.6681, 0.0004], ["Si", 0.8343, 0.1729, 0.999], ["C", 0.1663, 0.6708, 0.0124], ["C", 0.3348, 0.0041, 0.0113], ["C", 0.1619, 0.1645, 0.0125], ["C", 0.334, 0.4998, 0.0126], ["C", 0.4965, 0.8317, 0.0115], ["C", 0.4992, 0.3318, 0.0123], ["C", 0.6648, 0.6663, 0.012], ["C", 0.8292, 0.0001, 0.0104], ["C", 0.6675, 0.1683, 0.0119], ["C", 0.8339, 0.5026, 0.0126], ["C", 0.0005, 0.8367, 0.0115], ["C", 0.9999, 0.3401, 0.0121], ["Si", 0.1664, 0.6681, 0.0491], ["Si", 0.3343, 0.0009, 0.0485], ["Si", 0.1658, 0.1648, 0.05], ["Si", 0.3348, 0.5009, 0.0501], ["Si", 0.4995, 0.8336, 0.0484], ["Si", 0.5004, 0.3327, 0.0489], ["Si", 0.6666, 0.6666, 0.0488], ["Si", 0.8314, 0.999, 0.048], ["Si", 0.6661, 0.166, 0.0486], ["Si", 0.8336, 0.5008, 0.0491], ["Si", 0.9998, 0.8339, 0.0486], ["Si", 0.9987, 0.3347, 0.0501], ["C", 0.1667, 0.5, 0.0615], ["C", 0.3333, 0.8333, 0.0615], ["C", 0.1667, 1.0, 0.0615], ["C", 0.3333, 0.3333, 0.0615], ["C", 0.5, 0.6667, 0.0615], ["C", 0.5, 0.1667, 0.0615], ["C", 0.6667, 0.5, 0.0615], ["C", 0.8333, 0.8333, 0.0615], ["C", 0.6667, 1.0, 0.0615], ["C", 0.8333, 0.3333, 0.0615], ["C", 0.0, 0.6667, 0.0615], ["C", 0.0, 0.1667, 0.0615], ["Si", 0.1667, 0.5, 0.0985], ["Si", 0.3333, 0.8333, 0.0985], ["Si", 0.1667, 1.0, 0.0985], ["Si", 0.3333, 0.3333, 0.0985], ["Si", 0.5, 0.6667, 0.0985], ["Si", 0.5, 0.1667, 0.0985], ["Si", 0.6667, 0.5, 0.0985], ["Si", 0.8333, 0.8333, 0.0985], ["Si", 0.6667, 1.0, 0.0985], ["Si", 0.8333, 0.3333, 0.0985], ["Si", 0.0, 0.6667, 0.0985], ["Si", 0.0, 0.1667, 0.0985], ["C", 0.1667, 0.6667, 0.1109], ["C", 0.3333, 0.0, 0.1109], ["C", 0.1667, 0.1667, 0.1109], ["C", 0.3333, 0.5, 0.1109], ["C", 0.5, 0.8333, 0.1109], ["C", 0.5, 0.3333, 0.1109], ["C", 0.6667, 0.6667, 0.1109], ["C", 0.8333, 0.0, 0.1109], ["C", 0.6667, 0.1667, 0.1109], ["C", 0.8333, 0.5, 0.1109], ["C", 0.0, 0.8333, 0.1109], ["C", 0.0, 0.3333, 0.1109], ["Si", 0.1667, 0.6667, 0.1478], ["Si", 0.3333, 0.0, 0.1478], ["Si", 0.1667, 0.1667, 0.1478], ["Si", 0.3333, 0.5, 0.1478], ["Si", 0.5, 0.8333, 0.1478], ["Si", 0.5, 0.3333, 0.1478], ["Si", 0.6667, 0.6667, 0.1478], ["Si", 0.8333, 0.0, 0.1478], ["Si", 0.6667, 0.1667, 0.1478], ["Si", 0.8333, 0.5, 0.1478], ["Si", 0.0, 0.8333, 0.1478], ["Si", 0.0, 0.3333, 0.1478], ["C", 1.0, 0.5, 0.16], ["C", 0.1667, 0.8333, 0.16], ["C", 0.0, 0.0, 0.16], ["C", 0.1667, 0.3333, 0.16], ["C", 0.3333, 0.6667, 0.16], ["C", 0.3333, 0.1667, 0.16], ["C", 0.5, 0.5, 0.16], ["C", 0.6667, 0.8333, 0.16], ["C", 0.5, 1.0, 0.16], ["C", 0.6667, 0.3333, 0.16], ["C", 0.8333, 0.6667, 0.16], ["C", 0.8333, 0.1667, 0.16], ["Si", 1.0, 0.5, 0.197], ["Si", 0.1667, 0.8333, 0.197], ["Si", 0.0, 0.0, 0.197], ["Si", 0.1667, 0.3333, 0.197], ["Si", 0.3333, 0.6667, 0.197], ["Si", 0.3333, 0.1667, 0.197], ["Si", 0.5, 0.5, 0.197], ["Si", 0.6667, 0.8333, 0.197], ["Si", 0.5, 1.0, 0.197], ["Si", 0.6667, 0.3333, 0.197], ["Si", 0.8333, 0.6667, 0.197], ["Si", 0.8333, 0.1667, 0.197], ["C", 0.1667, 0.6667, 0.2094], ["C", 0.3333, 0.0, 0.2094], ["C", 0.1667, 0.1667, 0.2094], ["C", 0.3333, 0.5, 0.2094], ["C", 0.5, 0.8333, 0.2094], ["C", 0.5, 0.3333, 0.2094], ["C", 0.6667, 0.6667, 0.2094], ["C", 0.8333, 0.0, 0.2094], ["C", 0.6667, 0.1667, 0.2094], ["C", 0.8333, 0.5, 0.2094], ["C", 0.0, 0.8333, 0.2094], ["C", 0.0, 0.3333, 0.2094], ["H", 0.1667, 0.6667, 0.2303], ["H", 0.3333, 0.0, 0.2303], ["H", 0.1667, 0.1667, 0.2303], ["H", 0.3333, 0.5, 0.2303], ["H", 0.5, 0.8333, 0.2303], ["H", 0.5, 0.3333, 0.2303], ["H", 0.6667, 0.6667, 0.2303], ["H", 0.8333, 0.0, 0.2303], ["H", 0.6667, 0.1667, 0.2303], ["H", 0.8333, 0.5, 0.2303], ["H", 0.0, 0.8333, 0.2303], ["H", 0.0, 0.3333, 0.2303], ["O", 0.82, 0.1545, 0.5705], ["Sr", 0.9473, 0.1831, 0.7654], ["O", 0.8427, 0.9327, 0.7435], ["O", 0.1744, 0.3576, 0.57], ["O", 0.9853, 0.7312, 0.9188], ["O", 0.1887, 0.2546, 0.9109], ["Sr", 0.2283, 0.2031, 0.6007], ["Sr", 0.8025, 0.0102, 0.9426], ["O", 0.4389, 0.9869, 0.6706], ["Sr", 0.521, 0.2557, 0.6569], ["O", 0.3684, 0.2219, 0.8057], ["O", 0.8358, 0.6703, 0.9683], ["Sr", 0.4908, 0.1884, 0.9411], ["O", 0.7324, 0.0703, 0.7894], ["O", 0.0026, 0.5264, 0.9668], ["O", 0.6864, 0.7188, 0.6727], ["O", 0.5149, 0.5638, 0.7633], ["Sr", 0.6514, 0.6131, 0.9342], ["O", 0.373, 0.5206, 0.689], ["Sr", 0.5286, 0.699, 0.8565], ["Sr", 0.8266, 0.9644, 0.5971], ["O", 0.0922, 0.8175, 0.678], ["Sr", 0.9338, 0.7693, 0.8696], ["Ga", 0.2052, 0.1244, 0.784], ["O", 0.9914, 0.014, 0.8629], ["Sr", 0.8952, 0.447, 0.7214], ["Sr", 0.8332, 0.362, 0.9346], ["O", 0.4593, 0.1162, 0.758], ["Sr", 0.5651, 0.4871, 0.807], ["O", 0.1699, 0.8377, 0.9669], ["O", 0.6781, 0.9865, 0.6296], ["Ga", 0.7836, 0.0054, 0.7154], ["O", 0.4749, 0.4466, 0.6395], ["O", 0.3075, 0.6352, 0.9687], ["O", 0.4911, 0.5022, 0.5701], ["O", 0.0614, 0.1321, 0.8035], ["O", 0.4245, 0.4108, 0.8662], ["O", 0.7606, 0.1444, 0.9081], ["O", 0.7924, 0.1823, 0.7224], ["O", 0.3078, 0.1737, 0.9677], ["Sr", 0.1211, 0.2855, 0.7084], ["Sr", 0.2241, 0.4217, 0.6487], ["Ga", 0.6114, 0.4544, 0.8782], ["O", 0.8592, 0.2051, 0.9678], ["Sr", 0.2141, 0.2056, 0.8425], ["O", 0.1603, 0.9273, 0.7801], ["Sr", 0.5976, 0.1813, 0.7976], ["O", 0.6935, 0.6521, 0.8825], ["Ga", 0.2627, 0.9877, 0.67], ["O", 0.2997, 0.1229, 0.6978], ["O", 0.2058, 0.591, 0.6222], ["O", 0.4425, 0.9304, 0.5674], ["O", 0.6272, 0.375, 0.9086], ["O", 0.0278, 0.0001, 0.5698], ["Sr", 0.8202, 0.0052, 0.8266], ["Sr", 0.8439, 0.1932, 0.6566], ["O", 0.6464, 0.8103, 0.9661], ["O", 0.3479, 0.1464, 0.5688], ["Sr", 0.9021, 0.7198, 0.7826], ["Sr", 0.3817, 0.6506, 0.5862], ["O", 0.0436, 0.5639, 0.5668], ["Sr", 0.5098, 0.0476, 0.7152], ["O", 0.0276, 0.6164, 0.8413], ["Sr", 0.5676, 0.1144, 0.8798], ["O", 0.1668, 0.4364, 0.8733], ["O", 0.4907, 0.4861, 0.9682], ["O", 0.3695, 0.8072, 0.7817], ["O", 0.2757, 0.5725, 0.8237], ["Ga", 0.1109, 0.489, 0.8436], ["Sr", 0.9313, 0.8905, 0.6565], ["Sr", 0.6887, 0.5203, 0.6016], ["O", 0.915, 0.7299, 0.6224], ["Sr", 0.278, 0.5336, 0.7759], ["O", 0.5976, 0.4279, 0.6952], ["O", 0.6753, 0.3816, 0.851], ["O", 0.1896, 0.1983, 0.7516], ["Sr", 0.4284, 0.3032, 0.7334], ["O", 0.3652, 0.9972, 0.9093], ["O", 0.8403, 0.68, 0.5678], ["Ga", 0.315, 0.9213, 0.7632], ["O", 0.2632, 0.073, 0.6383], ["O", 0.4057, 0.5806, 0.9144], ["Sr", 0.597, 0.1207, 0.5974], ["O", 0.7793, 0.4573, 0.7994], ["O", 0.0461, 0.4433, 0.6812], ["Sr", 0.9681, 0.2008, 0.8839], ["O", 0.9988, 0.0079, 0.9659], ["Sr", 0.2536, 0.6499, 0.708], ["Sr", 0.3815, 0.8068, 0.9356], ["Sr", 0.9813, 0.3691, 0.5964], ["O", 0.2692, 0.8502, 0.7303], ["O", 0.7112, 0.7428, 0.8185], ["Sr", 0.0787, 0.9146, 0.7236], ["O", 0.6784, 0.346, 0.9682], ["Sr", 0.6826, 0.6711, 0.722], ["O", 0.5067, 0.002, 0.9666], ["O", 0.1103, 0.4527, 0.7406], ["Sr", 0.302, 0.8132, 0.8252], ["O", 0.9204, 0.0558, 0.6894], ["O", 0.0256, 0.2091, 0.6265], ["Sr", 0.0021, 0.5972, 0.6491], ["O", 0.5314, 0.9279, 0.8472], ["O", 0.6364, 0.8155, 0.5685], ["O", 0.6818, 0.3387, 0.57], ["O", 0.9264, 0.3258, 0.8384], ["O", 0.5862, 0.8658, 0.7135], ["Ga", 0.0001, 0.6909, 0.9525], ["Sr", 0.2609, 0.4042, 0.9515], ["Sr", 0.1563, 0.0074, 0.93], ["O", 0.8882, 0.6599, 0.7383], ["Ga", 0.8456, 0.4463, 0.8321], ["O", 0.7587, 0.341, 0.6314], ["Sr", 0.5337, 0.8263, 0.6618], ["Ga", 0.5381, 0.5297, 0.6726], ["Sr", 0.0737, 0.8007, 0.588], ["Sr", 0.6099, 0.8427, 0.7694], ["Ga", 0.3091, 0.4255, 0.8929]]}, "definitions": "The barrier for holes is the channel's valence edge less the insulator's, and that for electrons is the insulator's conduction edge less the channel's. By our own rule, the glass's valence edge passes over one filled level for every 20 anions, which in oxides usually puts it 0.2 to 0.7 eV under the highest, and with nitrogen can put it further. Its conduction edge passes over up to as many empty levels that are spread over fewer than ten atoms.", "run_times": ["r²SCAN and HSE06 on the channel's crystal (8 atoms): 8 s on 16 vCPUs (Intel Xeon).", "melt, quench and vibrations of the glass with PET-MAD, 6 runs (105 atoms): 893 to 1,102 s each on 4 vCPUs (Intel Xeon).", "r²SCAN relaxation of the glass in the DFT code, 6 runs (105 atoms): 218 to 1,026 s each on 16 vCPUs (AMD EPYC, Intel Xeon).", "levels of the glass in the DFT code, once with HSE06 and twice with dielectric-dependent PBE0, 6 runs (105 atoms): 421 to 1,107 s each on 16 vCPUs (AMD EPYC, Intel Xeon).", "melt and quench of the insulator on the channel with PET-MAD, 10 runs (285 atoms): 1,102 to 1,656 s each on 16 vCPUs (AMD EPYC).", "r²SCAN relaxation of the stack in the DFT code, 10 runs (381 atoms): 275 to 847 s each on 16 vCPUs (AMD EPYC, Intel Xeon)."]}